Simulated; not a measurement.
{"formula": "GdAlO3", "space_group": "Pnma", "property": "surface energy and band edges", "of": {"face": "(0 1 0)", "terminations": ["GdO, with O at 1.57 Å beneath it as cut", "O, with Al at 0.29 Å beneath it as cut"]}, "method": {"name": "r²SCAN on a slab", "program": "dft"}, "notes": ["The cut breaks 21.5 Gd–O (2.33 to 2.62 Å) and 7.2 Al–O (1.90 Å) bonds per nm², for the two new faces together.", "The slab's two sides differ, so its energy and stress are their means, and any pair of numbers is in the order of the terminations.", "The slab is bare and stoichiometric. A learned potential (PET-OMat, with Tb for Gd) chose its cut.", "The remaining notes are on the crystal's structure and ground state.", "The gap in r²SCAN is typically 20 to 30% too narrow, by our tests.", "r²SCAN can choose the wrong magnetic order, or give one to a crystal that really has none."], "caution": "Some of these results are doubtful; see the notes after them.", "structure": {"cell": {"a": 5.307, "b": 7.444, "c": 5.247}, "sites": [["Gd", "4c", 0.0397, 0.25, 0.491], ["Al", "4a", 0, 0, 0], ["O", "4c", 0.4849, 0.25, 0.5742], ["O", "8d", 0.2147, 0.5394, 0.7152]], "relaxed_in": "r²SCAN", "starting_structure": "a measured one from the Crystallography Open Database", "slab": {"atoms": 60, "thickness_A": 22.3, "surface_cell": {"a": 5.25, "b": 5.31, "gamma": 90.0}}}, "values": {"mean_surface_energy_J_per_m2": null, "ionisation_energy_eV": null, "electron_affinity_eV": null}, "ground_state": {"method": "r²SCAN", "program": "dft", "energy_above_hull_meV_per_atom": 0, "magnetic_order": "antiferromagnetic"}, "notes_on_the_results": {"notes": ["As cut, the slab has an electric field inside, from a polar cut or from charge that passes between its sides, and it wasn't relaxed. Another termination of this face needn't have one. Such a field tilts a slab's levels, and makes its energy depend on its thickness. So its figures are unreliable, and none is given as a value."], "on_the_method": {"known_error": "None applies, since it gives no value."}}, "run_times": {"this_property": ["The learned potential PET-OMat, first guess at the structure, which DFT may not use (20 atoms): 8 s on 4 vCPUs (Intel Xeon).", "The learned potential PET-OMat, screening and relaxations of candidate slabs, 5 runs: from 51 s (at most 96 atoms, 1 face) to 5.7 min (at most 96 atoms, 10 faces) on 16 vCPUs, summing to 15 min.", "r²SCAN relaxation in a fixed cell, 6 runs (spin-polarised, cell with vacuum): from 2.5 min (40 atoms, 12 k-points, 7 steps) to 1.7 h (80 atoms, 9 k-points, 26 steps) on 16 vCPUs, summing to 3.3 h.", "r²SCAN single point, 12 runs (spin-polarised): from 54 s (40 atoms, 12 k-points, cell with vacuum) to 3.2 h (60 atoms, 121 k-points, cell with vacuum) on 16 vCPUs, summing to 4.0 h.", "r²SCAN single point, 4 runs (spin-polarised): from 69 s (20 atoms, 60 k-points) to 2.8 min (40 atoms, 6 k-points, cell with vacuum) on 4 vCPUs (Intel Xeon), summing to 6.7 min.", "r²SCAN single point with band energies, 3 runs (spin-polarised, cell with vacuum): from 4.0 min (60 atoms, 12 k-points, bands at 22 k-points) to 61 min (120 atoms, 9 k-points, bands at 20 k-points) on 16 vCPUs, summing to 76 min.", "r²SCAN single point with band energies, 2 runs (20 atoms, bands at 1 k-point, spin-polarised): 49 s (24 k-points) and 58 s (32 k-points) on 4 vCPUs (Intel Xeon).", "HSE06 single point with band energies (20 atoms, 24 k-points, bands at 4 k-points, spin-polarised): 2.6 min on 16 vCPUs (AMD EPYC).", "HSE06 single point, 2 runs (40 atoms, 6 k-points, spin-polarised, cell with vacuum): 12 to 23 min each on 16 vCPUs.", "HSE06 single point (80 atoms, 4 k-points, spin-polarised, cell with vacuum): 79 min on 32 vCPUs (Intel Xeon).", "Together these used 193 vCPU-hours.", "These runs were for 4 cuts of its faces together."]}}